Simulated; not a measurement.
{"formula": "TiNb5", "space_group": "Cmmm", "property": "orbital make-up of the electronic states", "method": {"name": "r²SCAN, with Löwdin's projections of the states", "program": "our DFT code", "known_error": "In our tests on 61 crystals, our DFT code and VASP agreed within 0.05 eV on a centre and 1 point on a share nine times in ten, but another choice of orbitals often changes a share by 10 to 60% of itself, and typically moves a centre by 0.1 eV, or by 0.3 for an early metal's d and 0.7 for a metal's p."}, "notes": ["Our DFT code projects the states on free atoms' orbitals, made orthogonal by Löwdin's method, and our own script averages over energy, so counts and shares are approximate.", "A shell's centre is the mean energy of the middle 80% of its filled states, over all its element's atoms, and its marks are the means around their 10% and 90% points. Its count includes its share of the bonds, so a formally empty shell has one too.", "Energies are from the Fermi level, and states are counted down to −17 eV. A shell may have gaps between its marks, so its centre is a mean and needn't be a level. Weight in a distant band can pull a mark far out, and the centre too.", "Densities of states are of both spins, and are converged to about 5%, except beside narrow peaks and in dips. Those at the Fermi level are averaged over about 0.1 eV, so beside a steep edge they take in its tail.", "The rest of the states lies in shells that aren't named, such as most elements' outer s, or in no orbital, as between the atoms. Most metals' empty p shells aren't projected on, so their neighbours' counts and shares take in part of that weight."], "structure": {"cell": {"a": 4.658, "b": 13.899, "c": 3.309}, "sites": [["Ti", "2a", 0, 0, 0], ["Nb", "2c", 0.5, 0, 0.5], ["Nb", "4i", 0, 0.3373, 0], ["Nb", "4j", 0, 0.1701, 0.5]], "relaxed_in": "r²SCAN", "starting_structure": "a calculated one from the Alexandria database"}, "values": {"filled_shells": {"Ti 3d": {"electrons_per_atom": 2.7, "centre_eV": -1.22, "lower_mark_eV": -2.8, "upper_mark_eV": -0.2}, "Nb 4d": {"electrons_per_atom": 4.3, "centre_eV": -1.65, "lower_mark_eV": -3.2, "upper_mark_eV": -0.3}}, "states_at_the_fermi_level_per_eV_per_atom": 1.47, "mean_states_per_eV_per_atom_in_ranges_from_the_fermi_level": {"−1.5 to 0 eV": 1.52, "−0.3 to 0 eV": 1.57, "0 to 0.3 eV": 1.34, "0 to 1.5 eV": 0.76}, "shares_at_the_fermi_level_percent": {"Nb 4d": 66, "Ti 3d": 20, "the rest": 15}, "states_at_the_fermi_level_per_eV_per_atom_of_its_element": {"Ti 3d": 1.72, "Nb 4d": 1.16}}, "ground_state": {"method": "r²SCAN", "program": "our DFT code", "energy_above_hull_meV_per_atom": 20, "magnetic_order": "none"}, "notes_on_the_results": {"notes": ["Within 1.5 eV of the Fermi level the density of states, per eV and atom and averaged over about 0.1 eV, is highest (1.91) at −1.45 eV. It stays above half of that from −1.68 to +0.47 eV, which reaches beyond those 1.5 eV. Within 1.5 eV of the Fermi level it is lowest (0.41) at +1.15 eV."]}, "run_times": {"this_property": ["Our DFT code, r²SCAN single point with density of states (6 atoms, 704 k-points, 4,500-point k-mesh for the density of states): 13 s on 16 vCPUs (AMD EPYC)."]}}